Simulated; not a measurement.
{"formula": "CdZn7Se8", "space_group": "F-43m", "property": "point defect", "of": {"defect": "Se on Zn's site", "site": ["Zn", "24g", 0.0007, 0.25, 0.25]}, "method": {"name": "r²SCAN supercell at one k-point, searched from several starting structures in PBEsol, corrected for its size, and set against HSE06's band edges", "program": "VASP 6.6.1, with our DFT code for the band edges and the permittivity, and pydefect 0.10.1 for the correction", "known_error": "This sort of defect wasn't checked systematically, but donors' levels deeper than 0.1 eV were 0.4 eV from measured ones on average, and anion vacancies' 0.6 eV; formation energies were 0.5 eV off for Schottky and Frenkel pairs, nearly all in halides, and a like calculation of neutral oxygen vacancies was 0.8 eV off."}, "notes": ["The remaining notes are on the crystal's structure and ground state.", "The gap in r²SCAN is typically 20 to 30% too narrow, by our tests."], "caution": "Some of these results are doubtful; see the notes after them.", "structure": {"cell": {"a": 11.452}, "sites": [["Cd", "4a", 0, 0, 0], ["Zn", "4b", 0.5, 0.5, 0.5], ["Zn", "24g", 0.0007, 0.25, 0.25], ["Se", "16e", 0.3749, 0.3749, 0.3749], ["Se", "16e", 0.8692, 0.8692, 0.8692]], "relaxed_in": "r²SCAN", "starting_structure": "an ordered model of a disordered alloy, made by putting other elements into a structure from the Materials Project or the Crystallography Open Database and relaxing it with the learned potential PET-OMat"}, "values": {"host_band_gap_eV": 2.21, "stable_charges": [2, 1, 0, -2], "further_charges_may_be_stable": true, "transition_levels": [{"charges": "+2/+1", "above_valence_band_eV": 0.13, "below_conduction_band_eV": 2.09}, {"charges": "+1/0", "above_valence_band_eV": 0.58, "below_conduction_band_eV": 1.64}, {"charges": "0/-2", "above_valence_band_eV": 1.74, "below_conduction_band_eV": 0.47}], "formation_energy_with_fermi_level_at_valence_band_top_eV": {"+2": 0.89, "+1": 1.01, "0": 1.59, "-1": 3.38, "-2": 5.08}, "formation_energy_with_fermi_level_in_mid_gap_eV": 1.59, "growth_for_these_energies": {"favours_the_defect": "most", "chemical_potentials_from_elements_at_0_K_eV": {"Se": 0.0, "Zn": -1.7}, "in_equilibrium_with": ["the phases into which the crystal would decompose, in its place", "elemental Se", "solid CdSe from the Materials Project"]}, "opposite_growth": {"chemical_potentials_from_elements_at_0_K_eV": {"Se": -1.53, "Zn": -0.17}, "in_equilibrium_with": ["the phases into which the crystal would decompose, in its place", "elemental Cd", "solid ZnSe from the Materials Project"], "adds_to_formation_energy_eV": 3.06}, "unpaired_electrons": {"+2": 0, "+1": 1, "0": 0, "-2": 0}, "capture_of_a_carrier": {"charge_before": 1, "captures": "electron", "zero_phonon_line_eV": 1.64, "relaxation_energy_eV": 0.43, "mean_phonon_energy_meV": 21, "huang_rhys_factor": 20.7, "classical_barrier_to_nonradiative_capture_eV": 0.86, "emission_peak_if_radiative_eV": 1.21, "emission_width_at_300_K_eV": 0.36}}, "ground_state": {"method": "r²SCAN", "program": "our DFT code", "energy_above_hull_meV_per_atom": 12, "magnetic_order": "none"}, "notes_on_the_results": {"notes": ["Charges from +4 to −2 were calculated, in a supercell of 64 atoms whose images lie 11.5 Å apart. There, at one mean-value k-point, away from Γ, VASP relaxed 28 defect structures with PBEsol, and then, with r²SCAN, the best at each charge that the defect held. A relaxation stops, often at its first step in the second functional, once it is predicted to gain under 4 meV more in the first or 8 meV in the second, and that gain is counted. One that runs out of steps may have up to 50 meV left. The size correction (after Kumagai and Oba) uses a static permittivity of 9.6. Of two sites it is on the one that is lowest at a charge of +4, by 0.05 eV in PBEsol. Its other charges were started only there, and on another site its levels may differ.", "Aligned by the mean electrostatic potential, HSE06's valence-band top lies 0.32 eV below r²SCAN's, and its conduction-band bottom 0.22 eV above r²SCAN's, whose gap is 1.67 eV with the supercell's settings. Unless it is said below, a deep level stays put while those edges move, so its depth changes by that edge's shift.", "The level (0/−2) takes more than one electron at once, but there the charge −1 lies 0.04 eV higher, so near that a negative U isn't shown.", "At a charge of +2, it has 4 Se at 2.54 to 2.74 Å, where Zn had 4 Se at 2.45 to 2.47 Å. At a charge of +1, with one unpaired electron and 81% of the atoms' spin on two Se, it has 3 Se at 2.50 to 2.68 Å, where Zn had 4 Se at 2.45 to 2.47 Å, and lies 0.6 Å off the site. At a charge of 0, it has 3 Se at 2.50 to 2.64 Å, where Zn had 4 Se at 2.45 to 2.47 Å, and lies 0.9 Å off the site. At a charge of −2, it has 2 Se at 2.48 to 2.83 Å and 2 Zn at 2.55 Å, where Zn had 4 Se at 2.45 to 2.47 Å, and lies 1.6 Å off the site, and one Se atom has moved 1.2 Å away from the defect's site.", "These energies put the crystal 12 meV per atom above its competing phases of other formulas, which is within the functional's error, so it is taken as level with them, which narrows the chemical potentials' range or fixes them.", "At a charge of +1 the defect can capture an electron from the conduction-band bottom, which frees 1.64 eV. The atoms then move, by 3.8 amu^½ Å in mass-weighted distance, and give 0.43 eV to phonons, so the emission peaks at 1.21 eV. Of that relaxation, 0.08 eV is the correction for the cell's size, mostly for the ions' polarisation beyond it. The motion and its forces are only those within the cell. By the forces that set off that motion, the phonons' mean energy is 21 meV, and so the Huang–Rhys factor is 21. That makes the band 0.22 eV wide at half its height in the cold, and 0.36 eV at 300 K. The two states' parabolas cross 0.86 eV up, which is the classical barrier to capture without light. Any error in HSE06's gap passes into these energies. Stiff modes rule the phonons' mean energy, so the Huang–Rhys factor is a lower bound. In our tests in GaN, this method's emission peaks were 0.15 to 0.9 eV too low.", "That near the valence-band top, and at so high a charge, (+2/+1) may not lie in the gap at all, given the error of the correction for the cell's size.", "The level (+2/+1) lies inside r²SCAN's own valence band, and would leave the gap if it moved with that edge to HSE06's. Only the nearest neighbours are listed, so longer bonds may be left out."]}, "run_times": {"this_property": ["Our DFT code, r²SCAN single point (16 atoms, 3×3×3 k-mesh): 6 s on 4 vCPUs (AMD EPYC).", "Our DFT code, HSE06 single point (16 atoms, 3×3×3 k-mesh): 28 s on 16 vCPUs (AMD EPYC).", "Our DFT code, r²SCAN single point with band energies (16 atoms, 4×4×4 k-mesh, bands at 4 k-points): 8 s on 4 vCPUs (AMD EPYC).", "Our DFT code, r²SCAN DFPT Γ-point phonons, permittivity and Born charges with their ground state (16 atoms, 4×4×4 k-mesh, 4×4×4 k-mesh for the density and further k-points of its own for the field's response): 78 s on 16 vCPUs (AMD EPYC).", "pydefect, finite-size charge corrections, 27 runs: 2 to 4 s each on 4 vCPUs (AMD EPYC), summing to 70 s.", "Its runs, timed or not, include those on the perfect crystal, and any on an element, but not those behind its hull of competing phases."]}}